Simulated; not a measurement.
{"formula": "La3Ag4Zn2", "space_group": "C2/m", "property": "electric field gradients and quadrupole couplings", "method": {"name": "r²SCAN", "program": "dft", "known_error": "In our tests on 74 crystals, 83 quadrupole couplings of various elements lay typically 10% from the measured ones, and within 25% four times in five, though small ones can be far off."}, "notes": ["The gradients are for atoms at rest. Vzz is the tensor's principal value of largest size. A coupling is the size of eQVzz/h, for the isotope's tabulated quadrupole moment Q (Stone, IAEA, INDC(NDS)-0833, 2021). A site's number counts its element's sites in the structure's order."], "caution": "Some of these results are doubtful; see the notes after them.", "structure": {"cell": {"a": 11.078, "b": 4.724, "c": 8.995, "beta": 113.6}, "sites": [["La", "2a", 0, 0, 0], ["La", "4i", 0.3367, 0, 0.3343], ["Ag", "4i", 0.0621, 0, 0.388], ["Ag", "4i", 0.2816, 0, 0.9383], ["Zn", "4i", 0.3851, 0, 0.716]], "relaxed_in": "r²SCAN", "starting_structure": "a calculated one from the Alexandria database"}, "values": {"sites": {"La1": {"Vzz_1e21_V_per_m2": 5.03, "asymmetry": 0.13, "Vzz_axis": "at 55° to its shortest bond (to Ag)", "isotope": "139La", "quadrupole_coupling_size_MHz": 25.1, "highest_NQR_line_MHz": 5.36}, "La2": {"Vzz_1e21_V_per_m2": 7.2, "asymmetry": 0.02, "Vzz_axis": "at 56° to its shortest bond (to Zn)", "isotope": "139La", "quadrupole_coupling_size_MHz": 35.9, "highest_NQR_line_MHz": 7.68}, "Ag1": {"Vzz_1e21_V_per_m2": 13.0, "asymmetry": 0.37}, "Ag2": {"Vzz_1e21_V_per_m2": 12.4, "asymmetry": 0.46}, "Zn": {"Vzz_1e21_V_per_m2": 8.65, "asymmetry": 0.0, "isotope": "67Zn", "quadrupole_coupling_size_MHz": 25.5, "highest_NQR_line_MHz": 7.66}}}, "ground_state": {"method": "r²SCAN", "program": "dft", "energy_above_hull_meV_per_atom": 6, "magnetic_order": "none"}, "notes_on_the_results": {"notes": ["At Ag1, Ag2 and Zn, a coarser mesh of k-points may change the gradient by up to a quarter, or by 0.04 × 10²¹ V/m² where it is small."]}, "run_times": {"this_property": ["r²SCAN single point with electric field gradients, 2 runs (9 atoms): 29 s (980 k-points) and 42 s (1,920 k-points) on 16 vCPUs (AMD EPYC)."]}}